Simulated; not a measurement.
{"series": "Defects on B's site in BP, at a charge of 0, as scatterers of heat", "what_changes": "the guest", "about": "These values are gathered from the members' own records, and the series may have further members that aren't given here. A pair of members is compared in the methods that have both. The methods disagree on it if two put it in opposite orders, each by more than any stated margin, and it's otherwise too close to tell if one is within that margin. Signs are counted likewise. A percentage is null where the mean size is within the margin. Agreement between methods doesn't show that they're right.", "quantities": [{"quantity": "the thermal resistivity that 1e20 defects per cm³ add at 300 K, in m K/kW", "methods_and_checks": ["Each value is from VASP's force constants in that method, our T-matrix for one defect, and phono3py's Boltzmann equation, with our own sum over the three lowest branches. HSE06 and PBEsol take part of their force constants from r²SCAN, so the three aren't independent. Scattering by free carriers is left out, and for dopants that give them the measured added resistivity is typically four times r²SCAN's. For other impurities r²SCAN's is typically off by a factor of 1.6, either way. Both missed our pass mark of 1.5. Defects nearly always lower the conductivity, so the tally of signs says little here."], "members": [{"member": "C", "r²SCAN": 0.374, "HSE06": 0.35, "PBEsol": 0.278}, {"member": "Al", "r²SCAN": 2.47, "HSE06": 2.48, "PBEsol": 2.72}, {"member": "Cr", "note": "It's rough in r²SCAN and PBEsol, for a reason that its own record gives.", "r²SCAN": 8.29, "PBEsol": 8.58}, {"member": "Ga", "r²SCAN": 4.19, "HSE06": 3.95, "PBEsol": 4.16}, {"member": "As", "note": "It's rough in every method, for a reason that its own record gives.", "r²SCAN": 5.55, "HSE06": 5.18, "PBEsol": 5.28}, {"member": "Y", "note": "In r²SCAN the guest has moved 0.8 Å off the site of the B that it replaces, so it isn't a plain substitution.", "r²SCAN": 6.91, "HSE06": 6.67, "PBEsol": 7.17}, {"member": "Mo", "note": "It's rough in r²SCAN and HSE06, for a reason that its own record gives.", "r²SCAN": 5.74, "HSE06": 5.43}, {"member": "In", "r²SCAN": 5.36, "HSE06": 5.04, "PBEsol": 5.25}, {"member": "Sb", "note": "It's rough in every method, for a reason that its own record gives.", "r²SCAN": 5.64, "HSE06": 5.29, "PBEsol": 5.44}, {"member": "La", "note": "It's rough in every method, for a reason that its own record gives. In r²SCAN the guest has moved 0.7 Å off the site of the B that it replaces, so it isn't a plain substitution.", "r²SCAN": 8.25, "HSE06": 8.02, "PBEsol": 8.12}, {"member": "Ta", "r²SCAN": 7.32, "HSE06": 7.0, "PBEsol": 7.36}, {"member": "W", "note": "It's rough in r²SCAN and HSE06, for a reason that its own record gives.", "r²SCAN": 7.29, "HSE06": 6.86}], "agreement": {"all methods": {"on_each_member's_sign": {"agree": 12, "disagree": 0}, "on_each_pair's_order": {"agree": 64, "disagree": 0}}, "HSE06 against r²SCAN": {"on_each_member's_sign": {"agree": 11, "disagree": 0}, "on_each_pair's_order": {"agree": 55, "disagree": 0}, "mean_difference": -0.257, "mean_absolute_difference_as_percent_of_the_mean_size": 4.8, "mean_absolute_difference_in_changes_between_members_as_percent_of_their_mean_size": 5.9}, "PBEsol against r²SCAN": {"on_each_member's_sign": {"agree": 10, "disagree": 0}, "on_each_pair's_order": {"agree": 45, "disagree": 0}, "mean_difference": 0.0004, "mean_absolute_difference_as_percent_of_the_mean_size": 3.1, "mean_absolute_difference_in_changes_between_members_as_percent_of_their_mean_size": 8.1}}}, {"quantity": "the fall in the conductivity, as a mean over directions, at 300 K with 1e20 defects per cm³, in per cent", "methods_and_checks": ["Each value is from VASP's force constants in that method, our T-matrix for one defect, and phono3py's Boltzmann equation, with our own sum over the three lowest branches. HSE06 and PBEsol take part of their force constants from r²SCAN, so the three aren't independent. Scattering by free carriers is left out, and for dopants that give them the measured added resistivity is typically four times r²SCAN's. For other impurities r²SCAN's is typically off by a factor of 1.6, either way. Both missed our pass mark of 1.5. Defects nearly always lower the conductivity, so the tally of signs says little here."], "members": [{"member": "C", "r²SCAN": 14.4, "HSE06": 15.2, "PBEsol": 11.7}, {"member": "Al", "r²SCAN": 52.8, "HSE06": 56.0, "PBEsol": 56.4}, {"member": "Cr", "note": "It's rough in r²SCAN and PBEsol, for a reason that its own record gives.", "r²SCAN": 78.9, "PBEsol": 80.3}, {"member": "Ga", "r²SCAN": 65.4, "HSE06": 67.0, "PBEsol": 66.4}, {"member": "As", "note": "It's rough in every method, for a reason that its own record gives.", "r²SCAN": 71.5, "HSE06": 72.6, "PBEsol": 71.5}, {"member": "Y", "note": "In r²SCAN the guest has moved 0.8 Å off the site of the B that it replaces, so it isn't a plain substitution.", "r²SCAN": 75.7, "HSE06": 77.4, "PBEsol": 77.3}, {"member": "Mo", "note": "It's rough in r²SCAN and HSE06, for a reason that its own record gives.", "r²SCAN": 72.1, "HSE06": 73.6}, {"member": "In", "r²SCAN": 70.7, "HSE06": 72.1, "PBEsol": 71.4}, {"member": "Sb", "note": "It's rough in every method, for a reason that its own record gives.", "r²SCAN": 71.8, "HSE06": 73.1, "PBEsol": 72.1}, {"member": "La", "note": "It's rough in every method, for a reason that its own record gives. In r²SCAN the guest has moved 0.7 Å off the site of the B that it replaces, so it isn't a plain substitution.", "r²SCAN": 78.8, "HSE06": 80.5, "PBEsol": 79.4}, {"member": "Ta", "r²SCAN": 76.8, "HSE06": 78.2, "PBEsol": 77.8}, {"member": "W", "note": "It's rough in r²SCAN and HSE06, for a reason that its own record gives.", "r²SCAN": 76.7, "HSE06": 77.9}], "agreement": {"margin": 1.0, "all methods": {"on_each_member's_sign": {"agree": 12, "disagree": 0}, "on_each_pair's_order": {"agree": 55, "disagree": 0, "too_close_to_tell": 9}}, "HSE06 against r²SCAN": {"on_each_member's_sign": {"agree": 11, "disagree": 0}, "on_each_pair's_order": {"agree": 47, "disagree": 0, "too_close_to_tell": 8}, "mean_difference": 1.54, "mean_absolute_difference_as_percent_of_the_mean_size": 2.3, "mean_absolute_difference_in_changes_between_members_as_percent_of_their_mean_size": 3.6}, "PBEsol against r²SCAN": {"on_each_member's_sign": {"agree": 10, "disagree": 0}, "on_each_pair's_order": {"agree": 40, "disagree": 0, "too_close_to_tell": 5}, "mean_difference": 0.75, "mean_absolute_difference_as_percent_of_the_mean_size": 2.0, "mean_absolute_difference_in_changes_between_members_as_percent_of_their_mean_size": 9.0}}}, {"quantity": "the guest's mean stiffness against being moved alone, as a change in per cent from that of the atom that it replaces", "methods_and_checks": ["Each value is from VASP's force constants in that method, our T-matrix for one defect, and phono3py's Boltzmann equation, with our own sum over the three lowest branches. HSE06 and PBEsol take part of their force constants from r²SCAN, so the three aren't independent. Scattering by free carriers is left out, and for dopants that give them the measured added resistivity is typically four times r²SCAN's. For other impurities r²SCAN's is typically off by a factor of 1.6, either way. Both missed our pass mark of 1.5."], "members": [{"member": "C", "r²SCAN": -13.0, "HSE06": -8.0, "PBEsol": -10.0}, {"member": "Al", "r²SCAN": 4.0, "HSE06": -1.0, "PBEsol": -1.0}, {"member": "Cr", "note": "It's rough in r²SCAN and PBEsol, for a reason that its own record gives.", "r²SCAN": -7.0, "PBEsol": -9.0}, {"member": "Ga", "r²SCAN": 1.0, "HSE06": -3.0, "PBEsol": -3.0}, {"member": "As", "note": "It's rough in every method, for a reason that its own record gives.", "r²SCAN": -7.0, "HSE06": -7.0, "PBEsol": -8.0}, {"member": "Y", "note": "In r²SCAN the guest has moved 0.8 Å off the site of the B that it replaces, so it isn't a plain substitution.", "r²SCAN": 2.0, "HSE06": -2.0, "PBEsol": -1.0}, {"member": "Mo", "note": "It's rough in r²SCAN and HSE06, for a reason that its own record gives.", "r²SCAN": 30.0, "HSE06": 24.0}, {"member": "In", "r²SCAN": 1.0, "HSE06": -3.0, "PBEsol": -3.0}, {"member": "Sb", "note": "It's rough in every method, for a reason that its own record gives.", "r²SCAN": 2.0, "HSE06": 0.0, "PBEsol": -2.0}, {"member": "La", "note": "It's rough in every method, for a reason that its own record gives. In r²SCAN the guest has moved 0.7 Å off the site of the B that it replaces, so it isn't a plain substitution.", "r²SCAN": -16.0, "HSE06": -16.0, "PBEsol": -16.0}, {"member": "Ta", "r²SCAN": 30.0, "HSE06": 23.0, "PBEsol": 24.0}, {"member": "W", "note": "It's rough in r²SCAN and HSE06, for a reason that its own record gives.", "r²SCAN": 51.0, "HSE06": 48.0}], "agreement": {"margin": 2.0, "all methods": {"on_each_member's_sign": {"agree": 7, "disagree": 0, "too_close_to_tell": 5}, "on_each_pair's_order": {"agree": 50, "disagree": 0, "too_close_to_tell": 14}}, "HSE06 against r²SCAN": {"on_each_member's_sign": {"agree": 6, "disagree": 0, "too_close_to_tell": 5}, "on_each_pair's_order": {"agree": 43, "disagree": 0, "too_close_to_tell": 12}, "mean_difference": -2.73, "mean_absolute_difference_as_percent_of_the_mean_size": 25.5, "mean_absolute_difference_in_changes_between_members_as_percent_of_their_mean_size": 16.6}, "PBEsol against r²SCAN": {"on_each_member's_sign": {"agree": 5, "disagree": 0, "too_close_to_tell": 5}, "on_each_pair's_order": {"agree": 32, "disagree": 0, "too_close_to_tell": 13}, "mean_difference": -2.6, "mean_absolute_difference_as_percent_of_the_mean_size": 38.6, "mean_absolute_difference_in_changes_between_members_as_percent_of_their_mean_size": 22.8}}}]}